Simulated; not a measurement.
{"formula": "Ag2GeS3", "space_group": "Cmc2_1", "property": "relaxed structure and ground state", "method": {"name": "PBEsol", "program": "VASP 6.6.1", "in_general": "The crystal is relaxed with density functional theory in VASP, a plane-wave PAW code, using PBEsol, a GGA functional, with spin. DFT starts from a learned potential's guess (PET-MAD or PET-OMat) where that lies near the starting structure, and from the starting structure too where the guess goes far. A few collinear magnetic orders are tried wherever a moment survives, and the relaxation keeps the starting symmetry unless such an order lowers it. All this is at 0 K, for perfectly ordered crystals, without zero-point energy, spin–orbit coupling, a Hubbard U or long-range dispersion forces. VASP gives the energies, forces and stresses, and our own optimiser moves the atoms and the cell, with the stress corrected for the finite cutoff."}, "structure": {"cell": {"a": 11.671, "b": 6.904, "c": 6.438}, "sites": [["Ag", "8b", 0.1554, 0.1565, 0], ["Ge", "4a", 0, 0.3364, 0.4676], ["S", "4a", 0, 0.3553, 0.8329], ["S", "8b", 0.159, 0.1871, 0.3837]], "relaxed_in": "PBEsol", "starting_structure": "a calculated one from the Materials Project", "before_relaxation": {"space_group": "Cmc2_1", "cell": {"a": 11.824, "b": 7.03, "c": 6.446}, "sites": [["Ag", "8b", 0.1554, 0.1498, 0], ["Ge", "4a", 0, 0.3392, 0.4721], ["S", "4a", 0, 0.3598, 0.8358], ["S", "8b", 0.1563, 0.1938, 0.3896]]}}, "values": {"volume_Å3_per_atom": 21.61, "density_g_per_cm3": 4.92, "formation_energy_eV_per_atom": -0.224, "band_gap_eV": 0.4, "least_direct_gap_eV": 0.57, "magnetic_order": "none"}, "notes_on_the_results": {"notes": ["Relaxed Ag₂GeS₃: space group Cmc2_1, 12 atoms in the primitive cell, 21.61 Å³ per atom, 4.92 g/cm³", "Neighbours: Ag has 4 S at 2.48 to 2.53 Å [AgS₄ tetrahedron, angles 104 to 114°]. Ge has 4 S (2 at 2.19, 1 at 2.30 and 1 at 2.36 Å) [GeS₄ tetrahedron, angles 106 to 116°]. S1 has 2 Ge at 2.30 and 2.36 Å and 2 Ag at 2.52 Å. S2 has 1 Ge at 2.19 Å and 3 Ag (1 at 2.48, 1 at 2.49 and 1 at 2.53 Å). The shortest Ag–Ag distance is 3.63 Å, Ag–Ge 3.73 Å and Ge–Ge 3.93 Å.", "Formation energy: −0.224 eV per atom, from fcc Ag (space group Fm-3m), Ge (space group Fd-3m) and orthorhombic S₈ (space group Fddd).", "Magnetism: no moments survive from a start with parallel spins.", "Band gap (PBEsol): 0.40 eV, indirect, from a point near k = (1, 0.25, 0) to Γ. The least direct gap is 0.57 eV, at Γ. Here k is in the reciprocal axes of the conventional cell."]}, "run_times": {"this_calculation": ["VASP, PBEsol single point, 3 runs (12 atoms): from 48 s (3×3×3 k-mesh, spin-polarised, light settings) to 78 s (128 k-points) on 16 vCPUs, summing to 3.2 min.", "The learned potential PET-OMat, finite-difference Hessian to precondition DFT's relaxation (12 atoms): 9 s on 4 vCPUs (Intel Xeon).", "VASP, PBEsol relaxation (12 atoms, 36 k-points, 5 steps): 2.2 min on 16 vCPUs (AMD EPYC).", "VASP, PBEsol single point with band energies (12 atoms, 96 k-points, bands at 115 k-points): 3.8 min on 16 vCPUs (AMD EPYC).", "Together these used 2.5 vCPU-hours."]}}